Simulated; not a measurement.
{"material": "amorphous Si₂₃As₁₀Te₆₇", "family": "selector and phase-change alloys", "design": {"base": "Te", "second": "Si", "second_percent": 23, "third": "As", "third_percent": 10, "fourth": null, "fourth_percent": 0}, "nominal_atomic_percent": {"As": 10.0, "Si": 23.0, "Te": 67.0}, "method": "One cell of this glass, which learned potentials quenched from the melt and DFT then relaxed. One cell's values scatter about the glass's. The melts were cooled under a load, which was chosen to bring six trial glasses near their measured densities. So fast a quench leaves more disorder than a real glass has, and the composition may really crystallise or unmix. VASP then calculated the cells in r²SCAN+rVV10 at one k-point, without spin. A cell counts as relaxed if no force is over 0.15 eV/Å. A learned potential proposes how the ions follow a strain or a field, and directions in which it slides are pinned. That can leave one cell's modulus a fifth too high. The moduli are Voigt's averages, an upper bound. Neighbours are counted within 0.4 Å of the sum of their covalent radii but not across four-membered rings, and their means are over the atoms. The mean bond length averages each kind of bond's median. The formation energy is from the elements' crystals and molecules, whose runs had their own cutoff and k-meshes, with no correction. The electrons' responses are plain r²SCAN's. The spectrum is of independent electrons on a finer mesh, with the empty bands raised by HSE06's shift. Tauc's line is fitted where α is 100,000 to 400,000 per cm. The index is at 1550 nm, from that spectrum alone. The index leaves out the defects' absorption, below the Tauc gap or under 0.25 eV in r²SCAN. A nearly gapless cell's index can be a fifth from the others'.", "check_against_measurements": {"summary": "Against measurements on chalcogenide films and glasses, this method's mean error, and its root-mean-square error in a change, were: density 3% low and 4% (32 cases, and 1 with no value); Young's modulus 14% low and 20% (32 cases); index 7% high and 11% (18 cases); dielectric constant κ 4% high and 24% (8 cases, and 2 with no value); Tauc gap 22% low and 29% (27 cases). Over amorphous materials of all sorts, they were 1% high and 2% for 50 bond lengths, and 1% high and 13% for 53 coordination numbers. Between like materials the Tauc gap did no better than predicting no change. There were too few cases to judge dielectric constant κ. No formation energy or thermal conductivity was compared.", "properties": {"density": {"bar": "met", "least_change_taken_as_resolved": "10%"}, "Young's modulus": {"bar": "missed, with an error in a change of 20%, against a bar of 13% and 44% for predicting no change", "least_change_taken_as_resolved": "22%"}, "refractive index": {"bar": "missed, with an error in a change of 11%, against a bar of 3.5% and 22% for predicting no change", "least_change_taken_as_resolved": "13%"}, "mean bond length": {"bar": "missed, with an error in a change of 2.7% among films, against a bar of 2% and 22% for predicting no change", "least_change_taken_as_resolved": "4%"}, "mean coordination number": {"bar": "missed, with an error in a change of 13% (15% among films), against a bar of 10% and 69% for predicting no change", "least_change_taken_as_resolved": "17%"}}, "failed": {"Tauc gap, between like materials": "an error in a change of 29%, against a bar of 9% and 24% for predicting no change"}}, "atoms_in_the_cell": {"As": 10, "Si": 23, "Te": 67}, "density_g_per_cm3": 4.624, "youngs_modulus_gpa": 16.186, "mean_coordination": 2.6, "mean_bond_length_angstrom": 2.574, "formation_energy_ev_per_atom": 0.031, "bulk_modulus_gpa": 11.864, "shear_modulus_gpa": 6.359, "failures": [], "structure_from_the_learned_potential": {"cubic_cell_side_angstrom": 15.099, "positions_angstrom": {"As": [[2.959, 12.508, 14.209], [14.489, 12.289, 9.723], [6.409, 7.515, 10.483], [2.26, 9.402, 9.26], [6.899, 5.045, 2.635], [13.607, 8.604, 9.701], [9.26, 5.753, 14.733], [5.483, 13.372, 12.132], [1.488, 7.071, 12.481], [2.528, 1.015, 13.078]], "Si": [[8.852, 6.556, 8.702], [2.535, 10.688, 11.269], [12.64, 1.245, 15.066], [5.269, 6.384, 1.453], [1.655, 7.187, 10.085], [12.179, 11.82, 10.173], [1.248, 13.352, 4.6], [8.304, 6.677, 1.581], [14.537, 10.708, 6.52], [7.924, 4.175, 5.964], [12.004, 8.753, 7.961], [4.835, 0.515, 12.786], [9.284, 13.228, 11.756], [0.04, 10.164, 8.768], [6.611, 11.527, 5.072], [14.37, 4.383, 14.047], [11.142, 2.775, 14.163], [12.767, 13.672, 2.763], [1.554, 3.866, 6.395], [9.323, 11.774, 3.503], [4.01, 11.799, 2.227], [10.896, 9.07, 1.257], [2.212, 5.469, 3.587]], "Te": [[7.336, 13.923, 10.373], [6.561, 3.477, 14.406], [12.977, 8.959, 5.669], [9.245, 1.743, 12.846], [8.011, 4.197, 8.488], [14.462, 1.542, 7.703], [2.964, 5.86, 5.964], [4.807, 10.181, 3.946], [6.648, 8.36, 0.681], [9.37, 11.108, 1.078], [3.078, 3.234, 2.73], [4.527, 14.07, 6.44], [7.287, 0.877, 7.643], [1.781, 13.704, 7.072], [13.486, 12.236, 0.792], [11.034, 14.078, 10.147], [6.578, 2.155, 5.314], [10.212, 7.467, 3.069], [2.171, 10.736, 0.869], [3.483, 5.557, 9.574], [4.77, 1.066, 8.908], [10.698, 7.872, 14.138], [0.809, 10.893, 4.397], [5.49, 12.645, 0.388], [14.715, 6.402, 8.847], [11.291, 0.464, 1.969], [12.07, 10.908, 12.515], [8.605, 10.0, 5.154], [9.282, 10.774, 12.323], [11.456, 12.577, 4.587], [2.586, 1.88, 5.167], [5.747, 0.866, 0.038], [3.089, 7.393, 2.243], [10.594, 10.747, 8.509], [10.603, 4.104, 1.118], [13.088, 14.591, 13.329], [11.018, 6.498, 7.496], [8.903, 6.888, 11.176], [14.321, 6.494, 0.306], [4.219, 4.932, 14.803], [6.222, 10.041, 11.078], [4.167, 9.539, 12.838], [5.856, 11.882, 7.444], [14.289, 3.924, 5.483], [10.711, 1.545, 6.217], [1.46, 3.466, 8.869], [14.644, 2.566, 0.697], [11.971, 2.399, 8.513], [12.296, 4.28, 12.53], [1.737, 14.645, 15.089], [1.248, 4.436, 12.475], [14.238, 1.397, 11.666], [14.587, 15.032, 3.867], [14.109, 7.737, 12.952], [9.272, 14.312, 14.011], [0.539, 11.331, 12.578], [5.522, 2.42, 11.281], [1.418, 15.045, 10.967], [13.257, 9.728, 1.901], [6.93, 6.275, 5.004], [3.209, 14.01, 3.141], [13.727, 13.04, 7.188], [7.474, 13.504, 3.763], [14.837, 5.929, 3.53], [7.052, 8.2, 8.005], [10.228, 3.877, 4.895], [3.68, 12.8, 10.291]]}}, "structure_relaxed_by_dft": {"cubic_cell_side_angstrom": 15.285, "positions_angstrom": {"As": [[3.215, 12.536, 14.483], [14.881, 12.398, 10.061], [6.598, 7.816, 10.657], [2.213, 9.43, 9.268], [6.994, 5.169, 2.688], [13.727, 8.721, 9.818], [9.465, 5.763, 14.904], [5.536, 13.527, 12.247], [1.408, 7.169, 12.576], [2.582, 0.964, 13.401]], "Si": [[8.974, 6.773, 8.71], [2.587, 10.66, 11.281], [12.889, 1.23, 15.256], [5.311, 6.39, 1.446], [1.584, 7.249, 10.171], [12.487, 12.008, 10.352], [1.286, 13.464, 4.663], [8.406, 6.717, 1.509], [14.82, 10.863, 6.667], [7.801, 4.393, 6.035], [12.209, 8.921, 8.014], [4.871, 0.473, 12.99], [9.429, 13.458, 11.836], [0.019, 10.277, 8.931], [6.894, 11.615, 5.13], [14.578, 4.452, 14.218], [11.382, 2.776, 14.39], [13.044, 13.796, 2.678], [1.452, 3.909, 6.436], [9.617, 11.904, 3.566], [4.248, 11.778, 2.355], [11.017, 9.145, 1.301], [2.233, 5.485, 3.599]], "Te": [[7.413, 14.062, 10.467], [6.637, 3.44, 14.566], [13.271, 9.129, 5.754], [9.416, 1.78, 13.126], [7.944, 4.478, 8.552], [14.333, 1.777, 7.861], [2.919, 5.875, 5.988], [5.314, 10.087, 3.837], [6.706, 8.24, 0.409], [9.487, 11.176, 1.165], [3.191, 3.253, 2.784], [4.969, 14.484, 6.169], [6.67, 1.144, 7.778], [1.502, 13.981, 7.147], [13.623, 12.251, 0.736], [11.267, 14.265, 10.286], [5.934, 2.752, 5.615], [10.212, 7.555, 3.078], [2.276, 10.909, 1.069], [3.424, 5.621, 9.616], [4.354, 1.176, 9.361], [10.781, 7.983, 14.334], [0.982, 10.965, 4.567], [5.633, 12.645, 0.434], [14.797, 6.469, 8.973], [11.551, 0.418, 1.959], [12.263, 10.982, 12.63], [8.99, 10.247, 5.391], [9.484, 11.007, 12.482], [11.775, 12.736, 4.555], [2.444, 1.876, 5.17], [5.901, 0.857, 0.029], [3.191, 7.434, 2.323], [10.983, 11.075, 8.52], [10.891, 4.205, 1.118], [13.273, 14.728, 13.541], [11.081, 6.729, 7.402], [9.124, 7.117, 11.182], [14.507, 6.599, 0.243], [4.24, 4.825, 15.081], [6.393, 10.167, 11.761], [4.006, 9.232, 12.843], [5.708, 12.094, 7.303], [14.38, 3.964, 5.527], [10.492, 1.607, 6.512], [1.317, 3.635, 8.944], [14.912, 2.576, 0.634], [11.829, 2.637, 8.659], [12.514, 4.24, 12.698], [1.898, 14.627, 0.034], [1.245, 4.51, 12.591], [14.436, 1.311, 11.813], [14.924, 15.155, 3.682], [14.193, 7.786, 13.037], [9.379, 14.472, 14.114], [0.501, 11.422, 12.471], [5.437, 2.501, 11.581], [1.49, 15.232, 11.257], [13.383, 9.797, 1.959], [6.942, 6.531, 4.969], [3.507, 13.986, 3.505], [14.063, 13.293, 7.17], [7.749, 13.635, 3.885], [15.053, 5.899, 3.45], [7.234, 8.519, 8.149], [9.99, 3.781, 4.905], [3.808, 12.763, 10.396]]}}, "run_times": ["melt and quench on a learned NEP in LAMMPS, and an anneal on PET-MAD-S 1.6, 6 runs (100 atoms): 1,146 to 1,201 s each on 4 vCPUs (AMD EPYC).", "r²SCAN+rVV10 relaxation in VASP, 6 runs (100 atoms): 626 to 2,996 s each on 16 vCPUs (AMD EPYC, Intel Xeon).", "r²SCAN response to a field in VASP (100 atoms): 3,762 s on 16 vCPUs (AMD EPYC).", "r²SCAN+rVV10 force constants in VASP (100 atoms): 746 s on 16 vCPUs (AMD EPYC).", "r²SCAN+rVV10 elastic constants in VASP, 6 runs (100 atoms): 832 to 1,535 s each on 16 vCPUs (AMD EPYC, Intel Xeon).", "HSE06 levels in VASP, 4 runs (100 atoms): 236 to 1,531 s each on 16 vCPUs (AMD EPYC).", "r²SCAN optical spectrum in VASP, 4 runs (100 atoms): 594 to 1,474 s each on 16 vCPUs (AMD EPYC).", "r²SCAN response to a field in VASP, with no result, 3 runs: 86 to 199 s each on 16 vCPUs (AMD EPYC, Intel Xeon)."]}